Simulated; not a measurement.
{"formula": "CoRuIr3", "space_group": "C2/m", "property": "magnetic moments under pressure", "method": {"name": "r²SCAN, from cells of slightly less and more volume with the shape and atoms relaxed, at 0 K", "program": "dft", "known_error": "In our tests of r²SCAN on three strongly magnetic metals, the net moment's fall with pressure was within 12% of the measured one in two of them, but three times too small in YFe₂, and in 29 crystals whose d ln m/d ln V was 1 or more, another meta-GGA found no magnetic order in half, and typically differed by a factor of two in the rest."}, "notes": ["The values leave out spin–orbit coupling.", "The remaining notes are on the crystal's structure and ground state.", "r²SCAN puts the magnetic metals Cr, Fe and Co too low in energy beside many of their compounds, so one that has been made can seem unstable, most of all where that element is among its competing phases.", "r²SCAN can give a metal moments that are too large, or that the real one lacks, and can choose the wrong order."], "values": {"log_moment_slope_with_log_volume": 1.31, "hydrostatic_bulk_modulus_GPa": 323}, "structure": {"cell": {"a": 9.774, "b": 2.705, "c": 10.23, "beta": 93.45}, "sites": [["Co", "4i", 0.1361, 0, 0.4853], ["Ru", "4i", 0.3329, 0, 0.0836], ["Ir", "4i", 0.0676, 0, 0.1177], ["Ir", "4i", 0.2649, 0, 0.7106], ["Ir", "4i", 0.4681, 0, 0.3261]], "relaxed_in": "r²SCAN", "starting_structure": "a calculated one from the Alexandria database"}, "ground_state": {"method": "r²SCAN", "program": "dft", "energy_above_hull_meV_per_atom": 36, "magnetic_order": "ferromagnetic"}, "notes_on_the_results": {"notes": ["With 2% less and more volume (steps of 0.02 in ln V), and the shape and atoms relaxed, in the same magnetic order, the pressure changes by +6.79 and −6.14 GPa, which is a bulk modulus of 323 GPa. Each 1% of volume changes a by 0.29%, b by 0.32% and c by 0.39%, and the angles too.", "The integral of the spin density's size, which is 0.59 μB per atom, changes by −2.68% when squeezed and by +2.57% when stretched, so d ln m/d ln V is 1.31. The net moment changes by −0.053 and +0.049 μB per formula unit."]}, "run_times": {"this_property": ["r²SCAN relaxation in a fixed cell, 9 runs (10 atoms, 720 k-points, spin-polarised): from 37 s (2 steps) to 2.5 min (5 steps) on 16 vCPUs (Intel Xeon), summing to 13 min."]}}